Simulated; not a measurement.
{"formula": "Cs2AgBi", "space_group": "Cmcm", "property": "orbital make-up of the electronic states", "method": {"name": "r²SCAN+rVV10, with Löwdin's projections of the states", "program": "our DFT code", "known_error": "In our tests on 61 crystals, our DFT code and VASP agreed within 0.05 eV on a centre and 1 point on a share nine times in ten, but another choice of orbitals often changes a share by 10 to 60% of itself, and typically moves a centre by 0.1 eV, or by 0.3 for an early metal's d and 0.7 for a metal's p."}, "notes": ["Our DFT code projects the states on free atoms' orbitals, made orthogonal by Löwdin's method, and our own script averages over energy, so counts and shares are approximate.", "A shell's centre is the mean energy of the middle 80% of its filled states, over all its element's atoms, and its marks are the means around their 10% and 90% points. Its count includes its share of the bonds, so a formally empty shell has one too.", "Energies are from the valence-band top, and states are counted down to −12 eV, or −17 for Cs 5p, Bi 6s and Bi 6p. A shell may have gaps between its marks, so its centre is a mean and needn't be a level. Weight in a distant band can pull a mark far out, and the centre too.", "The shares of the highest filled and the lowest empty state are means over any states that are degenerate with them. Those within 0.3 eV can differ, since a flatter band nearby can outweigh that state.", "The empty d shell of Cs isn't projected on, so the other atoms' shares take in part of that weight.", "These states are calculated without spin–orbit coupling, which would split Bi 6p and Cs 5p.", "The remaining notes are on the crystal's structure and ground state.", "The gap in r²SCAN+rVV10 is typically 20 to 30% too narrow, by our tests.", "With spin–orbit coupling a gap in r²SCAN+rVV10 is usually too narrow, so it needn't be nearer the real one than the gap without."], "caution": "Some of these results are doubtful; see the notes after them.", "structure": {"cell": {"a": 11.68, "b": 8.486, "c": 6.868}, "sites": [["Cs", "8g", 0.1688, 0.3394, 0.25], ["Ag", "4a", 0, 0, 0], ["Bi", "4c", 0, 0.7447, 0.25]], "relaxed_in": "r²SCAN+rVV10", "starting_structure": "a calculated one, made by putting other elements into a structure from the Materials Project or the Crystallography Open Database and relaxing it with the learned potential PET-OMat"}, "values": {"filled_shells": {"Cs 5p": {"electrons_per_atom": 6.0, "centre_eV": -9.65, "lower_mark_eV": -10.1, "upper_mark_eV": -9.2}, "Ag 4d": {"electrons_per_atom": 9.9, "centre_eV": -3.88, "lower_mark_eV": -4.2, "upper_mark_eV": -3.6}, "Bi 6s": {"electrons_per_atom": 1.8, "centre_eV": -9.7, "lower_mark_eV": -10.5, "upper_mark_eV": -7.8}, "Bi 6p": {"electrons_per_atom": 4.5, "centre_eV": -0.8, "lower_mark_eV": -3.0, "upper_mark_eV": -0.1}}, "shares_within_0.3_eV_of_the_valence_band_top_percent": {"Bi 6p": 81, "Ag 4d": 5, "the rest": 14}, "shares_within_0.3_eV_of_the_conduction_band_bottom_percent": {"Bi 6p": 10, "Bi 6s": 6, "Ag 4d": 1, "the rest": 83}, "shares_of_the_highest_filled_state_percent": {"Bi 6p": 78, "Ag 4d": 6, "the rest": 16}, "shares_of_the_lowest_empty_state_percent": {"Bi 6s": 19, "Bi 6p": 10, "Ag 4d": 6, "the rest": 65}}, "ground_state": {"method": "r²SCAN+rVV10", "program": "our DFT code", "energy_above_hull_meV_per_atom": 0, "magnetic_order": "none"}, "notes_on_the_results": {"notes": ["The highest energy at which Cs 5p holds most of the states is −9.00 eV, and the next band begins 4.60 eV above that.", "The rest of the states lies in shells that aren't named, such as most elements' outer s, or in no orbital, as between the atoms. At the conduction-band bottom it is so large that the named shells are a poor description. Most metals' empty p shells aren't projected on, so their neighbours' counts and shares take in part of that weight."]}, "run_times": {"this_property": ["Our DFT code, r²SCAN+rVV10 single point with density of states (8 atoms, 4×4×4 k-mesh, 8×8×8 k-mesh for the density of states): 15 s on 16 vCPUs (AMD EPYC)."]}}